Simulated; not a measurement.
{"formula": "LaNi2Al5", "space_group": "Immm", "property": "electric field gradients and quadrupole couplings", "method": {"name": "r²SCAN", "program": "our DFT code", "known_error": "In our tests on 74 crystals, 83 quadrupole couplings of various elements lay typically 10% from the measured ones, and within 25% four times in five, though small ones can be far off."}, "notes": ["The gradients are for atoms at rest. Vzz is the tensor's principal value of largest size. A coupling is the size of eQVzz/h, for the isotope's tabulated quadrupole moment Q (Stone, IAEA, INDC(NDS)-0833, 2021). A site's number counts its element's sites in the structure's order.", "The gradient at Ni is less sure than the known error says. In our repeats of gradients over 0.3 × 10²¹ V/m² that passed our other checks, our DFT code's and VASP's sizes differed by over a quarter at 17 of 48 sites of Ni and 12 of 44 of Ir, against 4% of all others."], "caution": "Some of these results are doubtful; see the notes after them.", "values": {"sites": {"La": {"Vzz_1e21_V_per_m2": 13.4, "asymmetry": 0.02, "isotope": "139La", "quadrupole_coupling_size_MHz": 66.6, "highest_NQR_line_MHz": 14.3}, "Ni": {"Vzz_1e21_V_per_m2": 1.73, "asymmetry": 0.66, "isotope": "61Ni", "quadrupole_coupling_size_MHz": 6.79, "highest_NQR_line_MHz": 3.64}, "Al1": {"Vzz_1e21_V_per_m2": -4.76, "asymmetry": 0.01, "Vzz_axis": "along c (towards a neighbouring Ni)", "isotope": "27Al", "quadrupole_coupling_size_MHz": 16.9, "highest_NQR_line_MHz": 5.06}, "Al2": {"Vzz_1e21_V_per_m2": 1.97, "asymmetry": 0.87, "Vzz_axis": "along c", "isotope": "27Al", "quadrupole_coupling_size_MHz": 7.0, "highest_NQR_line_MHz": 1.89}}}, "structure": {"cell": {"a": 4.012, "b": 7.001, "c": 9.684}, "sites": [["La", "2a", 0, 0, 0], ["Ni", "4j", 0.5, 0, 0.2654], ["Al", "2d", 0.5, 0, 0.5], ["Al", "8l", 0, 0.189, 0.3388]], "relaxed_in": "r²SCAN", "starting_structure": "a calculated one from the Materials Project"}, "ground_state": {"method": "r²SCAN", "program": "our DFT code", "energy_above_hull_meV_per_atom": 0, "magnetic_order": "none"}, "notes_on_the_results": {"notes": ["By Löwdin's projections, Al1's p orbital along the axis of Vzz holds 0.87 electrons, and the two across it 0.67 each on average; Al2's p orbital along the axis of Vzz holds 0.72 electrons, and the two across it 0.79 each on average. These counts move charge from anions to cations, so they compare only between sites with like neighbours, and to about 0.03 electron. They can explain a change of tens of percent in a gradient, but no smaller one.", "At La and Ni, a coarser mesh of k-points may change the gradient by up to a quarter, or by 0.04 × 10²¹ V/m² where it is small.", "Where the asymmetry is near 1, Vzz's sign and axis say little."]}, "run_times": {"this_property": ["Our DFT code, r²SCAN single point with electric field gradients, 2 runs (8 atoms): 7 s (1,536 k-points) and 8 s (2,880 k-points) on 16 vCPUs (AMD EPYC).", "Our DFT code, r²SCAN single point (8 atoms, 720 k-points): 16 s on 4 vCPUs (AMD EPYC).", "Together these used 5.1 vCPU-minutes."]}}